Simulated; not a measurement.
{"formula": "Ca", "space_group": "Fm-3m", "property": "sound speeds, the Debye temperature, and rough estimates of the thermal conductivity", "method": {"name": "Christoffel's equation for sound, starting from the crystal as relaxed in BEEF-vdW", "program": "VASP 6.6.1", "run_in": "BEEF-vdW", "by_quantity": ["Debye temperature, longitudinal speed of sound, transverse speed of sound: BEEF-vdW, from the elastic constants"], "in_general": "The elastic constants, from strained cells in the ground state's own method, give the speeds and the Debye temperature. Cahill's model gives the conductivity of a glass, and Slack's formula a rough one for the crystal, with no scattering calculated and the anharmonicity guessed from Poisson's ratio. In our test on 51 measured crystals, with r²SCAN's elastic constants, Slack's was typically off by a factor of 2.6, either way. The ground state's own program gives the stresses. Our own scripts fit the elastic constants to them, and apply the published formulas."}, "values": {"longitudinal_sound_speed_of_a_polycrystal_in_km/s": 4.23, "shear_sound_speed_of_a_polycrystal_in_km/s": 2.33, "Debye_mean_of_the_sound_speeds_in_km/s": 2.51, "highest_sound_speed_in_any_direction_in_km/s": 4.8, "lowest_sound_speed_in_any_direction_in_km/s": 1.55, "acoustic_impedance_of_a_polycrystal_in_MRayl": 6.5, "Debye_temperature_from_the_elastic_constants_in_K": 213, "least_lattice_thermal_conductivity_at_300_K_by_Cahill's_model_in_W/(m_K)": 0.39, "lattice_thermal_conductivity_at_300_K_by_Slack's_formula_in_W/(m_K)": null}, "structure": {"cell": {"a": 5.563}, "sites": [["Ca", "4a", 0, 0, 0]], "relaxed_in": "BEEF-vdW", "starting_structure": "a measured one from the Crystallography Open Database"}, "notes_on_the_results": {"notes": ["Sound, from the elastic constants by VASP's BEEF-vdW: in a polycrystal 4.23 km/s lengthwise and 2.33 in shear, from a bulk modulus of 16.5 GPa, a shear modulus of 8.4 GPa and a density of 1.55 g/cm³. Its acoustic impedance is 6.5 MRayl.", "The three waves' speeds in km/s are 3.73, 3.04 and 3.04 along a. Over all directions they range from 1.55 to 4.80.", "Debye temperature: 213 K, from a mean speed of 2.51 km/s, which is over the single crystal's directions and weights the slowest waves most.", "Cahill's model gives 0.39 W/(m K) at 300 K for the conductivity that its lattice would have as a glass, which is roughly the least that it could have.", "In BEEF-vdW it is a metal, whose electrons carry and scatter heat, so Slack's estimate is left out."]}, "run_times": {"this_calculation": ["The learned potential PET-OMat, finite-difference Hessian to precondition DFT's relaxation, 2 runs (1 atom): 1 s each on 4 vCPUs (AMD EPYC).", "VASP, BEEF-vdW relaxation in a fixed cell for the elastic constants, 2 runs (1 atom, 21×21×21 k-mesh, 1 step): 62 to 92 s each on 16 vCPUs.", "Together these used 41 vCPU-minutes."]}}